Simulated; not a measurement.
{"formula": "Na4PbCe3S8", "space_group": "R-3m", "property": "magnetic ground state among collinear orders", "method": {"name": "r²SCAN", "program": "dft", "known_error": "On compounds of Ce, Yb and the actinides in our tests, it told rightly whether a magnet has a net moment or is an antiferromagnet in 29 of 41, and gave moments to 30 of 43 that have no magnetic order. Its competing phases and elements may have used any of our builds. Put on one zero, their energies agreed within 0.13 meV per atom in nine of ten, but about one magnetic run in fifty ended in another state."}, "notes": ["The moments are spins alone, and a site's is that within a sphere whose radius is about 0.4 of its atom's shortest bond.", "The values with spin–orbit coupling rest on a further run, with no atom moved and the spins started along c. All the others leave it out. A small change in Ce's spin doesn't show that the coupling matters little.", "The polarisation is averaged over about 0.1 eV.", "r²SCAN leaves the 4f electron of trivalent Ce at the Fermi level, which can make an insulator a metal. A partly filled 4f shell has several states in r²SCAN, and a calculation can end in one that is up to 0.1 eV per atom above the lowest.", "r²SCAN can give a metal moments that are too large, or that the real one lacks, and can choose the wrong order.", "The moment on Ce is the spin alone, without the orbital moment, which opposes the spin and is usually larger."], "caution": "Some of these results are doubtful; see the notes after them.", "structure": {"cell": {"a": 8.302, "c": 19.775}, "sites": [["Na", "3a", 0, 0, 0], ["Na", "9e", 0.5, 0, 0], ["Pb", "3b", 0, 0, 0.5], ["Ce", "9d", 0.5, 0, 0.5], ["S", "6c", 0, 0, 0.2447], ["S", "18h", 0.1596, 0.8404, 0.0887]], "relaxed_in": "r²SCAN", "starting_structure": "a calculated one from the Alexandria database"}, "values": {"magnetic_order": "ferrimagnetic", "kind_of_order_is_decided_in_this_method": false, "net_moment_μB_per_formula_unit": 0.67, "magnetisation_T": 0.02, "site_moments_μB": {"Ce": [0.71, -0.71]}, "spin_polarisation_at_fermi_level_percent": 33, "with_spin_orbit": {"sizes_of_spin_moments_μB": {"Ce": 0.7}, "net_spin_moment_μB_per_formula_unit": 0.66}, "without_it_on_the_same_k_points": {"sizes_of_spin_moments_μB": {"Ce": 0.71}, "net_spin_moment_μB_per_formula_unit": 0.67}, "list_of_orders": [{"order": "spins opposed in 2/3 of the Ce–Ce pairs at 4.14 Å, 1/3 at 7.03 Å and 1/3 at 7.17 Å", "energy_meV_per_magnetic_atom": -61}, {"order": "spins opposed in 2/3 of the Ce–Ce pairs at 4.14 Å, 2/3 at 7.03 Å and 1/3 at 7.17 Å", "energy_meV_per_magnetic_atom": -60}, {"order": "spins opposed in 2/3 of the Ce–Ce pairs at 4.14 Å, 1/3 at 7.03 Å and 2/3 at 7.17 Å", "energy_meV_per_magnetic_atom": -60}, {"order": "the ground state's order (spins opposed in 2/3 of the Ce–Ce pairs at 4.14 Å, 2/3 at 7.03 Å and 2/3 at 7.17 Å)", "energy_meV_per_magnetic_atom": -60}, {"order": "parallel spins", "energy_meV_per_magnetic_atom": 0}]}, "ground_state": {"method": "r²SCAN", "program": "dft", "energy_above_hull_meV_per_atom": 2}, "notes_on_the_results": {"notes": ["By their coarse meshes of k-points, the list's energies can be several meV off.", "The magnetic order is undecided, since the lowest states are too close to rank with confidence. One of them has opposed spins and no net moment, and the values are for another. Spins are opposed in 2/3 of the Ce–Ce pairs at 4.15 Å.", "No state is clearly lower than this one, of those found from seven collinear starts. The list's distances and energies, per Ce, are from rougher runs with fewer k-points, on the structure relaxed from parallel spins. With the two compared states relaxed and with the full k-points, this state lies 60 meV per Ce below parallel spins. The list leaves out further states, from 0.0 up.", "In our runs on such 4f spins, the parallel order and the best opposed one mostly lie within a few meV, so a difference this large probably comes from another filling of the 4f orbitals. So the order is in doubt.", "The ground state's Fermi level lies less than 0.1 eV above a gap of about 0.5 eV, with 2 electrons between them for every 16 atoms, and less than 0.1 eV below a gap of about 0.7 eV, with 1 hole between them for every 16 atoms. It isn't a half-metal: the minority spin has a gap of 0.83 eV, but the bands that touch have opposite spins."]}}